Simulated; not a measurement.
{"formula": "LaP3O9", "space_group": "C222_1", "property": "surface energy and band edges", "of": {"face": "(0 0 1)", "terminations": ["O, with 2 O (out of PO3) at 0.95 Å, LaP at 1.23 Å, PO2 (out of PO3) at 1.56 Å and O at 2.46 Å beneath it as cut", "O (out of PO3), with PO (out of PO3) at 0.61 Å and O at 2.12 Å beneath it as cut"]}, "method": {"name": "r²SCAN on a slab", "program": "dft"}, "notes": ["The cut isn't flat, but goes round some atoms.", "The cut breaks 8.1 La–O (2.43 to 2.50 Å) and 2.0 P–O (1.61 Å) bonds per nm², for the two new faces together.", "The slab's two sides differ, so its energy and stress are their means, and any pair of numbers is in the order of the terminations.", "The slab is bare and stoichiometric. A learned potential (PET-OMat) chose its cut.", "The remaining notes are on the crystal's structure and ground state.", "The gap in r²SCAN is typically 20 to 30% too narrow, by our tests."], "caution": "Some of these results are doubtful; see the notes after them.", "values": {"mean_surface_energy_J_per_m2": null, "ionisation_energy_eV": null, "electron_affinity_eV": null}, "structure": {"cell": {"a": 8.678, "b": 11.314, "c": 7.424}, "sites": [["La", "4a", 0.1267, 0, 0], ["P", "4a", 0.7475, 0, 0], ["P", "8c", 0.0075, 0.3262, 0.451], ["O", "4b", 0, 0.3768, 0.25], ["O", "8c", 0.0231, 0.1976, 0.0438], ["O", "8c", 0.1384, 0.3916, 0.96], ["O", "8c", 0.15, 0.3725, 0.5356], ["O", "8c", 0.1563, 0.0194, 0.6658]], "relaxed_in": "r²SCAN", "starting_structure": "a measured one from the Crystallography Open Database", "slab": {"atoms": 78, "thickness_A": 22.3, "surface_cell": {"a": 7.13, "b": 7.13, "gamma": 105.0}}}, "ground_state": {"method": "r²SCAN", "program": "dft", "energy_above_hull_meV_per_atom": 0, "magnetic_order": "none"}, "notes_on_the_results": {"notes": ["As cut, the slab has an electric field inside, from a polar cut or from charge that passes between its sides, and it wasn't relaxed. Another termination of this face needn't have one. Such a field tilts a slab's levels, and makes its energy depend on its thickness. So its figures are unreliable, and none is given as a value.", "The remaining notes are on the crystal's structure and ground state.", "Learned potentials relaxed some other structures of this formula and put them higher, and DFT didn't calculate them, so one may still be lower."], "on_the_method": {"known_error": "None applies, since it gives no value."}}, "run_times": {"this_property": ["The learned potential PET-OMat, first guess at the structure, which DFT may not use (26 atoms): 12 s on 4 vCPUs (AMD EPYC).", "The learned potential PET-OMat, screening and relaxations of candidate slabs, 4 runs: from 5.2 min (at most 128 atoms, 1 face) to 19 min (at most 128 atoms, 12 faces) on 16 vCPUs, summing to 40 min.", "r²SCAN relaxation in a fixed cell, 6 runs (cell with vacuum): from 31 s (52 atoms, 9 k-points, 7 steps) to 7.0 min (156 atoms, 6 k-points, 20 steps) on 16 vCPUs (AMD EPYC), summing to 12 min.", "r²SCAN single point, 11 runs: from 14 s (52 atoms, 24 k-points) to 9.2 min (156 atoms, 32 k-points, cell with vacuum) on 16 vCPUs (AMD EPYC), summing to 19 min.", "r²SCAN single point, 5 runs: from 20 s (26 atoms, 36 k-points) to 40 s (52 atoms, 4 k-points, cell with vacuum) on 4 vCPUs (AMD EPYC), summing to 2.3 min.", "r²SCAN single point with band energies, 3 runs (cell with vacuum): from 41 s (78 atoms, 9 k-points, bands at 16 k-points) to 5.0 min (156 atoms, 6 k-points, bands at 17 k-points) on 16 vCPUs (AMD EPYC), summing to 6.7 min.", "r²SCAN single point with band energies (26 atoms, 3×3×3 k-mesh, bands at 1 k-point): 17 s on 4 vCPUs (AMD EPYC).", "HSE06 single point with band energies (26 atoms, 3×3×3 k-mesh, bands at 1 k-point): 36 s on 16 vCPUs (AMD EPYC).", "HSE06 single point, 2 runs (52 atoms, 4 k-points, cell with vacuum): 6.5 to 9.5 min each on 16 vCPUs (AMD EPYC).", "Together these used 25 vCPU-hours.", "These runs were for 4 cuts of its faces together."]}}